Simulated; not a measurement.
{"material": "Ti₂N on 4H-SiC(000-1)", "family": "contacts to silicon carbide", "design": {"semiconductor": "4H-SiC", "face": "(000-1)", "contact": "Ti2N"}, "name": "Ti₂N on 4H-SiC(000-1)", "semiconductor": "4H-SiC", "semiconductor_face": "(000-1)", "contact": "Ti2N", "contact_structure": "relaxed from COD 1100031", "contact_space_group": "P4_2/mnm", "spin": "none, so any magnetic order is left out", "terminating_element": null, "segregated_element": null, "method": "Periodic cells of alternating semiconductor and contact, each with two interfaces and its own orientation of the contact, which takes the strain. The learned potential PET-MAD chose each cell's endings and arrangement. Our DFT code then relaxed all but the semiconductor's middle in r²SCAN (PAW, 480 eV). A barrier joins r²SCAN's Fermi level to the bulk's HSE06 band edges through the electrostatic potential in that middle, with spin–orbit coupling in the valence edge. It is the named face's, and the interface energy is the mean of that face's and the opposite one's. The interface energy is against the bulk semiconductor and the strained contact, whose strain energy is the learned potential's, at the chemical potentials given, which are in the middle of any range that is left free, and against the pure element for any added atoms. That with no reservoir has each cell at the potentials that favour it least, of those that the two crystals allow. A relaxation has settled once its forces are under 0.12 eV/Å and the next step promises under 0.03 eV, or once they are under 0.35 eV/Å and two steps have gained under 0.03 eV.", "check_against_measurements": {"summary": "This method failed its comparison with measurements on such contacts. Against 8 published barriers of cleanly laid or reacted contacts on bare 6H-SiC, it was 0.39 eV off (root mean square), and 0.18 eV too high on average. Seven more, on oxygen-covered 3C-SiC, were 0.71 eV too low. Over all 15, the difference between two contacts was 0.51 eV off, which is worse than the 0.41 eV of predicting none, and had the right sign in only 12 of 23 pairs that differ by 0.2 eV or more. Most compounds, and interface energies, are unchecked. The calculated gaps are 0.11 to 0.14 eV under the measured ones in Hara's thesis (Kyoto University). So these values are this method's, and aren't known to be a real contact's.", "properties": {}}, "notes": ["on this polar face the barrier is rough, as the potential's slope in the semiconductor's middle is followed in a straight line to the face", "every interface is clean and at 0 K; the search lets the outer 3 to 4 Å of each crystal mix, which for a reactive metal can take up most or all of the contact, as that may be only 11 Å thick", "the search is short and can miss the lowest arrangement, and the barriers have no image lowering or band bending", "the k-mesh is shifted to leave out the zone's centre, so states at a band's very edge aren't sampled; a negative barrier means that the Fermi level lies in the band, and its size is rough", "VASP supplied the band edges' small steps from the k-mesh to the true extrema, and the spin–orbit shift", "the search could add or remove outer atoms, so the element that meets the contact needn't be the one that usually ends this face"], "electron_barrier_eV": 1.43, "hole_barrier_eV": 1.71, "hse06_band_gap_eV": 3.14, "interface_energy_J_per_m2": 1.94, "interface_energy_with_no_reservoir_J_per_m2": 2.29, "values_are": "means over the cells", "cells_without_a_result": 0, "barrier_standard_error_eV": 0.27, "barrier_standard_error_is": "from these cells' scatter", "chemical_potentials_against_the_elements_eV": {"Si": -0.36, "C": -0.36, "Ti": -1.1, "N": -2.2}, "cells": [{"contact_face": "(210)", "contact_strains_percent": [1.8, -3.5], "area_angstrom2": 65.5, "formula": "C73N23Si72Ti48", "electron_barrier_eV": 1.16, "hole_barrier_eV": 1.98, "interface_energy_J_per_m2": 1.87, "rough_electron_barrier_at_the_opposite_face_eV": 1.17, "k_mesh": [4, 4, 1], "largest_force_eV_per_angstrom": 0.041, "relaxation_settled": true, "thickest_mixed_layer_angstrom": 0.0, "contact_atoms": 71, "contact_atoms_over_3.6_angstrom_from_the_semiconductors": 43, "structure_from_the_learned_potential": {"lattice_angstrom": [[6.152, 0.0, 0.0], [0.0, 10.655, 0.0], [0.004, 1.767, 36.174]], "species": ["Ti", "Ti", "Ti", "Ti", "N", "N", "Ti", "Ti", "Ti", "Ti", "N", "N", "Ti", "Ti", "Ti", "Ti", "N", "Ti", "Ti", "Ti", "Ti", "N", "N", "Si", "Si", "Si", "Si", "Si", "Si", "Si", "Si", "C", "C", "C", "C", "C", "C", "C", "C", "Si", "Si", "Si", "Si", "Si", "Si", "Si", "Si", "C", "C", "C", "C", "C", "C", "C", "C", "Si", "Si", "Si", "Si", "Si", "Si", "Si", "Si", "C", "C", "C", "C", "C", "C", "C", "C", "Si", "Si", "Si", "Si", "Si", "Si", "Si", "Si", "C", "C", "C", "C", "C", "C", "C", "C", "Si", "Si", "Si", "Si", "Si", "Si", "Si", "Si", "C", "C", "C", "C", "C", "C", "C", "C", "Si", "Si", "Si", "Si", "Si", "Si", "Si", "Si", "C", "C", "C", "C", "C", "C", "C", "C", "Si", "Si", "Si", "Si", "Si", "Si", "Si", "Si", "C", "C", "C", "C", "C", "C", "C", "C", "Si", "Si", "Si", "Si", "Si", "Si", "Si", "Si", "C", "C", "C", "C", "C", "C", "C", "C", "Si", "Si", "Si", "Si", "Si", "Si", "Si", "Si", "C", "C", "C", "C", "C", "C", "C", "C", "C", "Ti", "Ti", "Ti", "Ti", "Ti", "Ti", "N", "N", "Ti", "Ti", "N", "N", "Ti", "Ti", "Ti", "Ti", "N", "N", "Ti", "Ti", "Ti", "Ti", "N", "N", "Ti", "Ti", "Ti", "Ti", "N", "N", "Ti", "Ti", "Ti", "Ti", "N", "N", "Ti", "Ti", "Ti", "Ti", "N", "N", "Ti", "Ti", "Ti", "Ti", "N", "N"], "cartesian_positions_angstrom": [[1.509, 5.076, -15.067], [4.647, 5.076, -15.068], [3.08, 10.47, -14.972], [0.003, 10.48, -14.938], [4.618, 1.211, -14.739], [1.539, 1.211, -14.739], [4.621, 8.016, -14.636], [1.539, 8.017, -14.636], [3.078, 2.61, -14.61], [0.002, 2.612, -14.61], [3.078, 4.615, -13.871], [0.001, 4.488, -13.734], [3.079, 6.373, -12.905], [0.004, 6.361, -12.888], [1.591, 1.067, -12.57], [4.565, 1.07, -12.568], [3.076, 2.423, -12.563], [4.544, 3.924, -12.546], [1.607, 3.922, -12.548], [0.005, 9.184, -12.45], [3.081, 9.19, -12.452], [4.62, 7.778, -12.3], [1.538, 7.778, -12.299], [4.618, 7.889, -10.458], [1.539, 7.889, -10.458], [0.001, 0.07, -10.451], [3.076, 0.041, -10.417], [3.077, 5.276, -10.393], [0.0, 5.255, -10.382], [4.657, 2.711, -10.261], [1.498, 2.709, -10.261], [0.002, 8.856, -9.934], [3.077, 8.846, -9.924], [4.611, 0.904, -9.784], [1.54, 0.903, -9.782], [1.539, 6.187, -9.748], [4.616, 6.187, -9.748], [3.077, 3.54, -9.689], [0.002, 3.56, -9.594], [0.001, 8.874, -7.954], [3.077, 8.869, -7.947], [1.539, 0.899, -7.875], [4.614, 0.9, -7.876], [1.539, 6.209, -7.863], [4.614, 6.209, -7.863], [3.076, 3.562, -7.812], [0.001, 3.567, -7.764], [4.614, 9.759, -7.321], [1.539, 9.758, -7.32], [0.0, 7.118, -7.278], [3.076, 7.117, -7.275], [3.076, 1.771, -7.244], [0.0, 1.764, -7.236], [4.606, 4.454, -7.2], [1.546, 4.454, -7.2], [3.076, 7.113, -5.362], [4.614, 9.762, -5.38], [3.076, 1.771, -5.343], [4.61, 4.448, -5.322], [0.0, 7.112, -5.363], [1.537, 9.762, -5.379], [0.0, 1.767, -5.341], [1.541, 4.447, -5.322], [4.613, 6.228, -4.724], [-0.001, 8.884, -4.741], [4.613, 0.878, -4.73], [-0.0, 3.548, -4.714], [1.538, 6.228, -4.724], [3.076, 8.885, -4.741], [1.538, 0.878, -4.73], [3.076, 3.548, -4.71], [4.614, 6.215, -2.832], [0.0, 8.879, -2.832], [4.614, 0.888, -2.832], [0.0, 3.552, -2.832], [1.538, 6.215, -2.832], [3.076, 8.879, -2.832], [1.538, 0.888, -2.832], [3.076, 3.552, -2.832], [6.152, 5.327, -2.209], [1.538, 7.991, -2.209], [0.0, 0.0, -2.209], [1.538, 2.664, -2.209], [3.076, 5.327, -2.209], [4.614, 7.991, -2.209], [3.076, 10.655, -2.209], [4.614, 2.664, -2.209], [6.152, 5.327, -0.315], [1.538, 7.991, -0.315], [0.0, 0.0, -0.315], [1.538, 2.664, -0.315], [3.076, 5.327, -0.315], [4.614, 7.991, -0.315], [3.076, 10.655, -0.315], [4.614, 2.664, -0.315], [4.614, 6.215, 0.315], [0.0, 8.879, 0.315], [4.614, 0.888, 0.315], [0.0, 3.552, 0.315], [1.538, 6.215, 0.315], [3.076, 8.879, 0.315], [1.538, 0.888, 0.315], [3.076, 3.552, 0.315], [4.614, 6.215, 2.203], [0.0, 8.879, 2.203], [4.614, 0.888, 2.203], [0.0, 3.552, 2.203], [1.538, 6.215, 2.203], [3.076, 8.879, 2.203], [1.538, 0.888, 2.203], [3.076, 3.552, 2.203], [3.076, 7.103, 2.826], [4.614, 9.767, 2.826], [3.076, 1.776, 2.826], [4.614, 4.44, 2.826], [0.0, 7.103, 2.826], [1.538, 9.767, 2.826], [0.0, 1.776, 2.826], [1.538, 4.44, 2.826], [3.076, 7.098, 4.722], [4.614, 9.766, 4.709], [3.076, 1.782, 4.714], [4.613, 4.44, 4.723], [0.0, 7.097, 4.724], [1.538, 9.766, 4.709], [0.0, 1.78, 4.712], [1.538, 4.44, 4.723], [4.612, 6.204, 5.371], [-0.0, 8.879, 5.34], [4.614, 0.894, 5.339], [-0.0, 3.553, 5.369], [1.54, 6.204, 5.371], [3.076, 8.879, 5.34], [1.538, 0.894, 5.339], [3.076, 3.555, 5.372], [4.613, 0.89, 7.209], [1.538, 0.89, 7.209], [3.076, 8.871, 7.213], [-0.0, 8.871, 7.213], [6.151, 3.562, 7.253], [3.075, 3.566, 7.259], [4.608, 6.205, 7.26], [1.543, 6.205, 7.26], [-0.0, 0.008, 7.822], [3.075, 0.007, 7.824], [4.614, 7.979, 7.827], [1.538, 7.98, 7.827], [1.538, 2.66, 7.879], [4.613, 2.66, 7.879], [-0.001, 5.328, 7.92], [3.076, 5.323, 7.951], [0.002, 0.003, 9.695], [3.077, -0.003, 9.697], [4.618, 8.046, 9.702], [1.539, 8.046, 9.702], [1.575, 2.644, 9.744], [4.577, 2.644, 9.744], [0.002, 5.372, 9.82], [3.078, 5.335, 9.892], [3.078, 8.895, 10.285], [0.002, 8.899, 10.285], [1.542, 0.828, 10.46], [4.613, 0.828, 10.46], [0.001, 3.525, 10.487], [1.531, 6.279, 10.521], [4.625, 6.279, 10.522], [3.076, 3.517, 10.556], [0.007, 3.63, 12.068], [3.082, 7.486, 12.048], [0.006, 7.472, 12.056], [4.637, 2.076, 12.278], [1.524, 2.075, 12.279], [3.082, 10.165, 12.294], [0.007, 10.146, 12.288], [1.546, 8.806, 12.519], [4.614, 8.806, 12.519], [1.561, 4.984, 12.496], [4.602, 4.984, 12.497], [3.081, 1.394, 13.392], [0.004, 1.286, 13.44], [0.005, 3.302, 14.265], [3.081, 3.285, 14.424], [1.544, 8.549, 14.472], [4.616, 8.549, 14.472], [1.536, 4.713, 14.555], [4.625, 4.712, 14.555], [1.552, 0.801, 14.739], [4.613, 0.801, 14.739], [3.081, 6.09, 14.769], [0.005, 6.105, 14.786], [3.08, 7.962, 15.723], [0.004, 7.965, 15.726], [3.082, 9.84, 16.65], [0.006, 9.839, 16.647], [1.542, 4.412, 16.646], [4.618, 4.412, 16.646], [1.542, 0.581, 16.843], [4.62, 0.581, 16.843], [1.545, 7.386, 17.013], [4.618, 7.386, 17.013], [3.082, 1.968, 17.059], [0.007, 1.968, 17.039], [3.081, 3.837, 17.971], [0.005, 3.829, 17.962], [3.083, 5.718, 18.828], [0.007, 5.714, 18.828], [1.538, 0.323, 18.937], [4.625, 0.324, 18.937], [1.548, 7.121, 19.067], [4.617, 7.121, 19.066], [1.54, 3.257, 19.291], [4.625, 3.257, 19.291], [3.083, 8.525, 19.303], [0.007, 8.521, 19.296], [3.082, 10.391, 20.227], [0.006, 10.391, 20.232]]}, "structure_relaxed_in_r2scan": {"lattice_angstrom": [[6.152, 0.0, 0.0], [0.0, 10.655, 0.0], [0.001, 1.545, 36.169]], "species": ["Ti", "Ti", "Ti", "Ti", "N", "N", "Ti", "Ti", "Ti", "Ti", "N", "N", "Ti", "Ti", "Ti", "Ti", "N", "Ti", "Ti", "Ti", "Ti", "N", "N", "Si", "Si", "Si", "Si", "Si", "Si", "Si", "Si", "C", "C", "C", "C", "C", "C", "C", "C", "Si", "Si", "Si", "Si", "Si", "Si", "Si", "Si", "C", "C", "C", "C", "C", "C", "C", "C", "Si", "Si", "Si", "Si", "Si", "Si", "Si", "Si", "C", "C", "C", "C", "C", "C", "C", "C", "Si", "Si", "Si", "Si", "Si", "Si", "Si", "Si", "C", "C", "C", "C", "C", "C", "C", "C", "Si", "Si", "Si", "Si", "Si", "Si", "Si", "Si", "C", "C", "C", "C", "C", "C", "C", "C", "Si", "Si", "Si", "Si", "Si", "Si", "Si", "Si", "C", "C", "C", "C", "C", "C", "C", "C", "Si", "Si", "Si", "Si", "Si", "Si", "Si", "Si", "C", "C", "C", "C", "C", "C", "C", "C", "Si", "Si", "Si", "Si", "Si", "Si", "Si", "Si", "C", "C", "C", "C", "C", "C", "C", "C", "Si", "Si", "Si", "Si", "Si", "Si", "Si", "Si", "C", "C", "C", "C", "C", "C", "C", "C", "C", "Ti", "Ti", "Ti", "Ti", "Ti", "Ti", "N", "N", "Ti", "Ti", "N", "N", "Ti", "Ti", "Ti", "Ti", "N", "N", "Ti", "Ti", "Ti", "Ti", "N", "N", "Ti", "Ti", "Ti", "Ti", "N", "N", "Ti", "Ti", "Ti", "Ti", "N", "N", "Ti", "Ti", "Ti", "Ti", "N", "N", "Ti", "Ti", "Ti", "Ti", "N", "N"], "cartesian_positions_angstrom": [[1.529, 4.996, -15.099], [4.623, 4.997, -15.099], [3.076, 10.519, -15.09], [0.0, 10.53, -15.058], [4.612, 1.208, -14.816], [1.54, 1.209, -14.816], [4.613, 8.098, -14.582], [1.539, 8.098, -14.582], [3.076, 2.568, -14.629], [-0.0, 2.582, -14.634], [3.076, 4.528, -13.875], [0.0, 4.431, -13.76], [3.076, 6.322, -12.971], [0.0, 6.3, -12.969], [1.604, 0.954, -12.676], [4.547, 0.954, -12.677], [3.076, 2.343, -12.583], [4.548, 3.846, -12.608], [1.604, 3.846, -12.608], [-0.0, 9.15, -12.419], [3.076, 9.159, -12.433], [4.617, 7.724, -12.308], [1.534, 7.724, -12.308], [4.616, 7.878, -10.47], [1.536, 7.879, -10.47], [-0.0, 0.044, -10.457], [3.075, 0.022, -10.426], [3.075, 5.29, -10.443], [-0.0, 5.266, -10.418], [4.657, 2.673, -10.302], [1.493, 2.674, -10.303], [-0.001, 8.84, -9.914], [3.076, 8.83, -9.906], [4.612, 0.886, -9.746], [1.539, 0.887, -9.747], [1.538, 6.186, -9.742], [4.613, 6.185, -9.742], [3.076, 3.53, -9.727], [-0.001, 3.551, -9.622], [0.001, 8.865, -7.95], [3.075, 8.862, -7.943], [1.539, 0.896, -7.866], [4.612, 0.897, -7.865], [1.538, 6.212, -7.873], [4.614, 6.212, -7.873], [3.076, 3.56, -7.847], [-0.0, 3.562, -7.79], [4.614, 9.756, -7.308], [1.538, 9.756, -7.304], [-0.0, 7.113, -7.261], [3.075, 7.111, -7.261], [3.075, 1.777, -7.234], [0.001, 1.768, -7.222], [4.606, 4.451, -7.21], [1.546, 4.451, -7.21], [3.076, 7.111, -5.364], [4.614, 9.76, -5.382], [3.076, 1.776, -5.345], [4.609, 4.448, -5.334], [-0.0, 7.111, -5.363], [1.538, 9.76, -5.379], [-0.0, 1.77, -5.339], [1.542, 4.448, -5.334], [4.613, 6.225, -4.719], [-0.001, 8.883, -4.733], [4.612, 0.878, -4.724], [-0.0, 3.552, -4.713], [1.539, 6.225, -4.719], [3.077, 8.883, -4.733], [1.54, 0.879, -4.724], [3.076, 3.55, -4.708], [4.614, 6.215, -2.832], [0.0, 8.879, -2.832], [4.614, 0.888, -2.832], [0.0, 3.552, -2.832], [1.538, 6.215, -2.832], [3.076, 8.879, -2.832], [1.538, 0.888, -2.832], [3.076, 3.552, -2.832], [6.152, 5.327, -2.209], [1.538, 7.991, -2.209], [0.0, 0.0, -2.209], [1.538, 2.664, -2.209], [3.076, 5.327, -2.209], [4.614, 7.991, -2.209], [3.076, 10.655, -2.209], [4.614, 2.664, -2.209], [6.152, 5.327, -0.315], [1.538, 7.991, -0.315], [0.0, 0.0, -0.315], [1.538, 2.664, -0.315], [3.076, 5.327, -0.315], [4.614, 7.991, -0.315], [3.076, 10.655, -0.315], [4.614, 2.664, -0.315], [4.614, 6.215, 0.315], [0.0, 8.879, 0.315], [4.614, 0.888, 0.315], [0.0, 3.552, 0.315], [1.538, 6.215, 0.315], [3.076, 8.879, 0.315], [1.538, 0.888, 0.315], [3.076, 3.552, 0.315], [4.614, 6.215, 2.203], [0.0, 8.879, 2.203], [4.614, 0.888, 2.203], [0.0, 3.552, 2.203], [1.538, 6.215, 2.203], [3.076, 8.879, 2.203], [1.538, 0.888, 2.203], [3.076, 3.552, 2.203], [3.076, 7.103, 2.826], [4.614, 9.767, 2.826], [3.076, 1.776, 2.826], [4.614, 4.44, 2.826], [0.0, 7.103, 2.826], [1.538, 9.767, 2.826], [0.0, 1.776, 2.826], [1.538, 4.44, 2.826], [3.076, 7.098, 4.729], [4.614, 9.764, 4.714], [3.076, 1.78, 4.717], [4.614, 4.442, 4.724], [0.0, 7.096, 4.731], [1.538, 9.765, 4.714], [0.0, 1.78, 4.716], [1.538, 4.442, 4.724], [4.612, 6.205, 5.374], [0.0, 8.877, 5.345], [4.614, 0.89, 5.335], [0.0, 3.556, 5.361], [1.54, 6.206, 5.374], [3.076, 8.878, 5.342], [1.538, 0.89, 5.335], [3.076, 3.557, 5.364], [4.614, 0.885, 7.212], [1.538, 0.885, 7.212], [3.076, 8.873, 7.227], [0.0, 8.872, 7.23], [6.152, 3.567, 7.253], [3.076, 3.57, 7.258], [4.61, 6.202, 7.278], [1.542, 6.202, 7.278], [0.0, 0.009, 7.827], [3.076, 0.006, 7.824], [4.613, 7.979, 7.836], [1.539, 7.979, 7.836], [1.536, 2.66, 7.852], [4.616, 2.659, 7.852], [0.0, 5.328, 7.931], [3.076, 5.322, 7.956], [-0.0, 0.012, 9.717], [3.076, 0.008, 9.713], [4.616, 8.046, 9.719], [1.536, 8.046, 9.719], [1.579, 2.641, 9.72], [4.572, 2.641, 9.72], [-0.0, 5.358, 9.867], [3.076, 5.331, 9.93], [3.076, 8.909, 10.287], [0.0, 8.912, 10.286], [1.547, 0.854, 10.427], [4.604, 0.854, 10.427], [-0.0, 3.512, 10.439], [1.53, 6.28, 10.541], [4.622, 6.28, 10.541], [3.076, 3.503, 10.517], [0.001, 3.777, 12.008], [3.076, 7.528, 12.034], [0.001, 7.5, 12.049], [4.624, 2.176, 12.232], [1.53, 2.176, 12.233], [3.077, 10.169, 12.35], [0.001, 10.154, 12.356], [1.535, 8.844, 12.528], [4.618, 8.844, 12.528], [1.545, 5.115, 12.626], [4.608, 5.115, 12.626], [3.077, 1.445, 13.342], [0.001, 1.364, 13.373], [0.001, 3.351, 14.25], [3.077, 3.341, 14.354], [1.542, 8.455, 14.456], [4.612, 8.455, 14.456], [1.533, 4.706, 14.634], [4.621, 4.706, 14.634], [1.53, 0.899, 14.728], [4.624, 0.9, 14.729], [3.077, 6.061, 14.919], [0.001, 6.072, 14.92], [3.077, 7.944, 15.741], [0.001, 7.95, 15.746], [3.077, 9.83, 16.536], [0.001, 9.83, 16.542], [1.541, 4.263, 16.646], [4.613, 4.263, 16.646], [1.541, 0.515, 16.821], [4.613, 0.515, 16.821], [1.541, 7.432, 17.052], [4.613, 7.432, 17.052], [3.077, 1.844, 17.126], [0.001, 1.845, 17.113], [3.077, 3.729, 17.967], [0.001, 3.713, 17.952], [3.077, 5.635, 18.737], [0.001, 5.62, 18.737], [1.533, 0.077, 18.9], [4.622, 0.077, 18.9], [1.536, 6.981, 19.059], [4.618, 6.981, 19.059], [1.538, 3.181, 19.267], [4.616, 3.181, 19.267], [3.077, 8.335, 19.406], [0.001, 8.332, 19.408], [3.077, 10.204, 20.216], [0.001, 10.212, 20.228]]}}, {"contact_face": "(111)", "contact_strains_percent": [6.5, -4.5], "area_angstrom2": 65.5, "formula": "C75N23Si72Ti48", "electron_barrier_eV": 1.69, "hole_barrier_eV": 1.44, "interface_energy_J_per_m2": 2.0, "rough_electron_barrier_at_the_opposite_face_eV": 1.13, "k_mesh": [4, 4, 1], "largest_force_eV_per_angstrom": 0.074, "relaxation_settled": true, "thickest_mixed_layer_angstrom": 0.2, "contact_atoms": 71, "contact_atoms_over_3.6_angstrom_from_the_semiconductors": 41, "structure_from_the_learned_potential": {"lattice_angstrom": [[-3.076, 5.327, 0.0], [-7.689, -7.991, 0.0], [-1.923, -1.016, 36.468]], "species": ["Ti", "Ti", "Ti", "Ti", "N", "N", "Ti", "Ti", "Ti", "Ti", "N", "N", "Ti", "N", "Ti", "Ti", "Ti", "Ti", "Ti", "C", "Ti", "Ti", "C", "N", "C", "Si", "Si", "Si", "Si", "Si", "Si", "Si", "Si", "C", "C", "C", "C", "C", "C", "C", "C", "Si", "Si", "Si", "Si", "Si", "Si", "Si", "Si", "C", "C", "C", "C", "C", "C", "C", "C", "Si", "Si", "Si", "Si", "Si", "Si", "Si", "Si", "C", "C", "C", "C", "C", "C", "C", "C", "Si", "Si", "Si", "Si", "Si", "Si", "Si", "Si", "C", "C", "C", "C", "C", "C", "C", "C", "Si", "Si", "Si", "Si", "Si", "Si", "Si", "Si", "C", "C", "C", "C", "C", "C", "C", "C", "Si", "Si", "Si", "Si", "Si", "Si", "Si", "Si", "C", "C", "C", "C", "C", "C", "C", "C", "Si", "Si", "Si", "Si", "Si", "Si", "Si", "Si", "C", "C", "C", "C", "C", "C", "C", "C", "Si", "Si", "Si", "Si", "Si", "Si", "Si", "Si", "C", "C", "C", "C", "C", "C", "C", "C", "Si", "Si", "Si", "Si", "Si", "Si", "Si", "Si", "C", "C", "C", "C", "C", "C", "C", "C", "Ti", "Ti", "Ti", "Ti", "Ti", "Ti", "Ti", "N", "N", "Ti", "N", "N", "N", "Ti", "Ti", "Ti", "Ti", "N", "N", "Ti", "Ti", "Ti", "Ti", "N", "N", "Ti", "Ti", "Ti", "Ti", "N", "N", "Ti", "Ti", "Ti", "Ti", "N", "N", "Ti", "Ti", "Ti", "Ti", "N", "N", "Ti", "Ti", "Ti", "Ti", "N", "N"], "cartesian_positions_angstrom": [[-2.807, 0.016, -15.31], [-4.339, 2.709, -15.269], [-6.654, -3.924, -15.213], [-8.202, -1.299, -15.172], [-2.34, 2.126, -15.076], [-4.689, -4.564, -14.961], [-8.018, -6.439, -14.906], [-5.758, 0.118, -14.834], [-4.223, -2.495, -14.816], [-9.539, -3.782, -14.802], [-2.499, -1.566, -14.004], [-7.896, -2.869, -13.9], [-2.426, 2.045, -13.009], [-8.14, -6.529, -12.962], [-4.878, -4.688, -12.913], [-1.04, -0.538, -12.873], [-3.969, -0.666, -12.831], [-6.446, -1.997, -12.794], [-5.51, 2.108, -12.715], [-9.875, -3.946, -12.608], [-7.855, -4.506, -12.463], [-9.359, -1.942, -12.459], [-4.446, -2.696, -12.398], [-5.962, 0.064, -12.362], [-2.739, 0.427, -11.93], [-4.53, -2.651, -10.498], [-6.077, 0.033, -10.49], [-6.127, -5.331, -10.484], [-7.676, -2.667, -10.463], [-4.593, 2.737, -10.376], [-1.615, 2.618, -10.338], [-0.082, -0.056, -10.329], [-3.039, 0.061, -10.21], [-6.111, -1.763, -9.92], [-4.574, -4.441, -9.885], [-7.693, -4.456, -9.872], [-9.236, -1.789, -9.869], [-4.624, 0.922, -9.726], [-3.081, -1.744, -9.712], [-3.073, 3.542, -9.652], [-1.508, 0.906, -9.582], [-6.137, -1.767, -7.95], [-4.601, -4.438, -7.938], [-9.233, -1.78, -7.922], [-7.692, -4.446, -7.922], [-4.63, 0.908, -7.843], [-3.08, -1.773, -7.837], [-3.082, 3.546, -7.801], [-1.528, 0.894, -7.756], [-6.147, -3.548, -7.332], [-7.684, -0.89, -7.326], [-9.212, -3.546, -7.271], [-4.63, -0.882, -7.26], [-7.661, -6.2, -7.244], [-6.173, 1.777, -7.245], [-3.088, 1.774, -7.195], [-1.544, -0.895, -7.194], [-7.672, -6.206, -5.346], [-6.15, -3.549, -5.388], [-4.622, -0.887, -5.356], [-9.216, -3.545, -5.358], [-7.686, -0.888, -5.386], [-6.162, 1.775, -5.348], [-1.539, -0.89, -5.32], [-3.081, 1.777, -5.32], [-9.217, -1.773, -4.732], [-4.622, -4.444, -4.741], [-3.085, -1.777, -4.718], [-7.681, -4.432, -4.733], [-6.156, -1.779, -4.742], [-4.623, 0.887, -4.717], [-3.067, 3.557, -4.715], [-1.53, 0.894, -4.716], [-9.227, -1.776, -2.832], [-4.614, -4.44, -2.832], [-3.076, -1.776, -2.832], [-7.69, -4.44, -2.832], [-6.152, -1.776, -2.832], [-4.614, 0.888, -2.832], [-3.076, 3.552, -2.832], [-1.538, 0.888, -2.832], [-7.69, -2.664, -2.209], [-6.152, 0.0, -2.209], [-4.614, 2.664, -2.209], [-6.152, -5.327, -2.209], [-4.614, -2.664, -2.209], [-3.076, 0.0, -2.209], [-1.538, 2.664, -2.209], [0.0, 0.0, -2.209], [-7.69, -2.664, -0.315], [-6.152, 0.0, -0.315], [-4.614, 2.664, -0.315], [-6.152, -5.327, -0.315], [-4.614, -2.664, -0.315], [-3.076, 0.0, -0.315], [-1.538, 2.664, -0.315], [0.0, 0.0, -0.315], [-9.227, -1.776, 0.315], [-4.614, -4.44, 0.315], [-3.076, -1.776, 0.315], [-7.69, -4.44, 0.315], [-6.152, -1.776, 0.315], [-4.614, 0.888, 0.315], [-3.076, 3.552, 0.315], [-1.538, 0.888, 0.315], [-9.227, -1.776, 2.203], [-4.614, -4.44, 2.203], [-3.076, -1.776, 2.203], [-7.69, -4.44, 2.203], [-6.152, -1.776, 2.203], [-4.614, 0.888, 2.203], [-3.076, 3.552, 2.203], [-1.538, 0.888, 2.203], [-7.69, -6.215, 2.826], [-6.152, -3.552, 2.826], [-4.614, -0.888, 2.826], [-9.227, -3.552, 2.826], [-7.69, -0.888, 2.826], [-6.152, 1.776, 2.826], [-1.538, -0.888, 2.826], [-3.076, 1.776, 2.826], [-7.688, -6.216, 4.724], [-6.153, -3.553, 4.723], [-4.611, -0.887, 4.726], [-9.226, -3.551, 4.723], [-7.691, -0.89, 4.724], [-6.149, 1.777, 4.726], [-1.541, -0.89, 4.718], [-3.078, 1.774, 4.718], [-9.23, -1.779, 5.364], [-4.614, -4.44, 5.35], [-3.074, -1.775, 5.362], [-7.691, -4.441, 5.36], [-6.151, -1.777, 5.35], [-4.611, 0.889, 5.362], [-3.078, 3.55, 5.34], [-1.54, 0.885, 5.344], [-3.09, 3.544, 7.22], [-1.551, 0.876, 7.228], [-4.61, -4.44, 7.238], [-6.146, -1.776, 7.239], [-7.694, -4.443, 7.255], [-9.234, -1.784, 7.261], [-3.066, -1.772, 7.261], [-4.606, 0.892, 7.262], [-6.148, -5.328, 7.859], [-6.15, -0.001, 7.853], [-1.565, 2.649, 7.843], [-4.609, -2.665, 7.858], [-7.682, -2.664, 7.863], [-0.028, -0.022, 7.855], [-4.599, 2.671, 7.877], [-3.066, 0.004, 7.882], [-9.234, -5.332, 9.729], [-6.125, -5.324, 9.758], [-6.153, -0.003, 9.754], [-7.65, -2.643, 9.768], [-4.611, -2.672, 9.759], [-3.084, 5.312, 9.754], [-4.591, 2.675, 9.791], [-3.067, 0.007, 9.797], [-9.274, -1.813, 10.305], [-7.735, -4.469, 10.31], [-4.599, 0.916, 10.341], [-3.035, -1.772, 10.358], [-4.581, -4.429, 10.419], [-6.094, -1.747, 10.428], [-1.501, 0.915, 10.497], [-3.038, 3.56, 10.541], [-8.856, -3.39, 12.056], [-7.351, -6.0, 12.062], [-5.097, 0.551, 12.32], [-3.654, -2.002, 12.33], [-2.668, 1.925, 12.294], [-1.286, -0.686, 12.386], [-4.955, -4.664, 12.557], [-6.773, -3.948, 12.56], [-3.239, -0.049, 12.586], [-6.56, -1.981, 12.612], [-8.454, -1.294, 12.611], [-8.908, -5.158, 13.379], [-6.468, 1.618, 13.488], [-7.258, -4.157, 14.474], [-4.877, 2.508, 14.456], [-8.694, -1.524, 14.532], [-3.259, -0.14, 14.543], [-1.282, -0.762, 14.544], [-6.68, -2.096, 14.703], [-2.423, 3.92, 14.741], [-8.509, -6.691, 14.721], [-6.204, -0.002, 14.87], [-4.683, -2.679, 14.895], [-6.976, -5.787, 15.779], [-4.624, 0.906, 15.8], [-1.445, -0.85, 16.667], [-6.846, -2.182, 16.73], [-3.023, 1.787, 16.722], [-5.367, -4.88, 16.726], [-2.548, 3.854, 16.859], [-4.864, -2.801, 16.923], [-9.771, -2.068, 17.085], [-4.374, -0.718, 17.118], [-8.265, -4.75, 17.111], [-5.945, 1.927, 17.113], [-8.195, -1.161, 18.046], [-2.767, 0.172, 18.031], [-2.708, 3.75, 18.95], [-5.018, -2.922, 18.959], [-1.181, 1.06, 18.976], [-6.602, -0.27, 18.985], [-8.411, -4.856, 19.178], [-6.098, 1.803, 19.155], [-7.939, -2.78, 19.354], [-2.523, -1.448, 19.332], [-6.419, -5.473, 19.424], [-4.106, 1.211, 19.358], [-6.349, -1.898, 20.284], [-0.926, -0.553, 20.296]]}, "structure_relaxed_in_r2scan": {"lattice_angstrom": [[-3.076, 5.327, 0.0], [-7.689, -7.991, 0.0], [-1.98, -1.089, 36.475]], "species": ["Ti", "Ti", "Ti", "Ti", "N", "N", "Ti", "Ti", "Ti", "Ti", "N", "N", "Ti", "N", "Ti", "Ti", "Ti", "Ti", "Ti", "C", "Ti", "Ti", "C", "N", "C", "Si", "Si", "Si", "Si", "Si", "Si", "Si", "Si", "C", "C", "C", "C", "C", "C", "C", "C", "Si", "Si", "Si", "Si", "Si", "Si", "Si", "Si", "C", "C", "C", "C", "C", "C", "C", "C", "Si", "Si", "Si", "Si", "Si", "Si", "Si", "Si", "C", "C", "C", "C", "C", "C", "C", "C", "Si", "Si", "Si", "Si", "Si", "Si", "Si", "Si", "C", "C", "C", "C", "C", "C", "C", "C", "Si", "Si", "Si", "Si", "Si", "Si", "Si", "Si", "C", "C", "C", "C", "C", "C", "C", "C", "Si", "Si", "Si", "Si", "Si", "Si", "Si", "Si", "C", "C", "C", "C", "C", "C", "C", "C", "Si", "Si", "Si", "Si", "Si", "Si", "Si", "Si", "C", "C", "C", "C", "C", "C", "C", "C", "Si", "Si", "Si", "Si", "Si", "Si", "Si", "Si", "C", "C", "C", "C", "C", "C", "C", "C", "Si", "Si", "Si", "Si", "Si", "Si", "Si", "Si", "C", "C", "C", "C", "C", "C", "C", "C", "Ti", "Ti", "Ti", "Ti", "Ti", "Ti", "Ti", "N", "N", "Ti", "N", "N", "N", "Ti", "Ti", "Ti", "Ti", "N", "N", "Ti", "Ti", "Ti", "Ti", "N", "N", "Ti", "Ti", "Ti", "Ti", "N", "N", "Ti", "Ti", "Ti", "Ti", "N", "N", "Ti", "Ti", "Ti", "Ti", "N", "N", "Ti", "Ti", "Ti", "Ti", "N", "N"], "cartesian_positions_angstrom": [[-2.86, 0.013, -15.29], [-4.306, 2.755, -15.264], [-6.629, -3.917, -15.218], [-8.222, -1.305, -15.168], [-2.311, 2.103, -15.081], [-4.672, -4.571, -14.99], [-8.007, -6.446, -14.897], [-5.766, 0.064, -14.854], [-4.151, -2.535, -14.846], [-9.493, -3.813, -14.847], [-2.493, -1.559, -13.98], [-7.926, -2.873, -13.915], [-2.406, 2.04, -13.034], [-8.134, -6.563, -12.95], [-4.872, -4.703, -12.94], [-1.023, -0.589, -12.85], [-3.956, -0.708, -12.83], [-6.44, -2.014, -12.872], [-5.467, 2.034, -12.733], [-9.858, -3.971, -12.6], [-7.832, -4.495, -12.52], [-9.37, -1.957, -12.481], [-4.409, -2.724, -12.395], [-5.946, 0.047, -12.36], [-2.808, 0.478, -11.919], [-4.539, -2.661, -10.498], [-6.085, 0.022, -10.485], [-6.116, -5.329, -10.515], [-7.668, -2.666, -10.494], [-4.604, 2.755, -10.395], [-1.621, 2.611, -10.341], [-0.09, -0.06, -10.332], [-3.057, 0.071, -10.196], [-6.109, -1.769, -9.891], [-4.571, -4.444, -9.865], [-7.7, -4.463, -9.882], [-9.244, -1.794, -9.869], [-4.64, 0.933, -9.724], [-3.091, -1.74, -9.71], [-3.072, 3.538, -9.662], [-1.513, 0.905, -9.585], [-6.138, -1.77, -7.944], [-4.601, -4.442, -7.935], [-9.233, -1.783, -7.927], [-7.696, -4.451, -7.93], [-4.637, 0.91, -7.845], [-3.089, -1.768, -7.841], [-3.084, 3.541, -7.811], [-1.526, 0.896, -7.762], [-6.152, -3.554, -7.329], [-7.688, -0.895, -7.318], [-9.216, -3.55, -7.27], [-4.634, -0.879, -7.246], [-7.662, -6.203, -7.24], [-6.176, 1.782, -7.236], [-3.09, 1.772, -7.195], [-1.545, -0.894, -7.199], [-7.674, -6.207, -5.347], [-6.153, -3.552, -5.389], [-4.627, -0.886, -5.352], [-9.22, -3.548, -5.36], [-7.69, -0.891, -5.386], [-6.166, 1.776, -5.348], [-1.544, -0.892, -5.324], [-3.086, 1.775, -5.322], [-9.22, -1.775, -4.73], [-4.624, -4.445, -4.739], [-3.087, -1.776, -4.715], [-7.684, -4.433, -4.731], [-6.159, -1.781, -4.739], [-4.625, 0.888, -4.713], [-3.07, 3.557, -4.714], [-1.532, 0.893, -4.717], [-9.227, -1.776, -2.832], [-4.614, -4.44, -2.832], [-3.076, -1.776, -2.832], [-7.69, -4.44, -2.832], [-6.152, -1.776, -2.832], [-4.614, 0.888, -2.832], [-3.076, 3.552, -2.832], [-1.538, 0.888, -2.832], [-7.69, -2.664, -2.209], [-6.152, 0.0, -2.209], [-4.614, 2.664, -2.209], [-6.152, -5.327, -2.209], [-4.614, -2.664, -2.209], [-3.076, 0.0, -2.209], [-1.538, 2.664, -2.209], [0.0, 0.0, -2.209], [-7.69, -2.664, -0.315], [-6.152, 0.0, -0.315], [-4.614, 2.664, -0.315], [-6.152, -5.327, -0.315], [-4.614, -2.664, -0.315], [-3.076, 0.0, -0.315], [-1.538, 2.664, -0.315], [0.0, 0.0, -0.315], [-9.227, -1.776, 0.315], [-4.614, -4.44, 0.315], [-3.076, -1.776, 0.315], [-7.69, -4.44, 0.315], [-6.152, -1.776, 0.315], [-4.614, 0.888, 0.315], [-3.076, 3.552, 0.315], [-1.538, 0.888, 0.315], [-9.227, -1.776, 2.203], [-4.614, -4.44, 2.203], [-3.076, -1.776, 2.203], [-7.69, -4.44, 2.203], [-6.152, -1.776, 2.203], [-4.614, 0.888, 2.203], [-3.076, 3.552, 2.203], [-1.538, 0.888, 2.203], [-7.69, -6.215, 2.826], [-6.152, -3.552, 2.826], [-4.614, -0.888, 2.826], [-9.227, -3.552, 2.826], [-7.69, -0.888, 2.826], [-6.152, 1.776, 2.826], [-1.538, -0.888, 2.826], [-3.076, 1.776, 2.826], [-7.683, -6.213, 4.727], [-6.147, -3.55, 4.724], [-4.607, -0.884, 4.725], [-9.221, -3.549, 4.725], [-7.685, -0.887, 4.726], [-6.144, 1.779, 4.725], [-1.533, -0.886, 4.718], [-3.071, 1.778, 4.719], [-9.221, -1.774, 5.368], [-4.607, -4.436, 5.35], [-3.066, -1.771, 5.356], [-7.683, -4.436, 5.364], [-6.144, -1.774, 5.351], [-4.604, 0.893, 5.358], [-3.069, 3.555, 5.34], [-1.531, 0.89, 5.344], [-3.077, 3.553, 7.222], [-1.536, 0.883, 7.229], [-4.596, -4.43, 7.238], [-6.132, -1.769, 7.239], [-7.681, -4.434, 7.262], [-9.22, -1.777, 7.269], [-3.054, -1.766, 7.252], [-4.593, 0.9, 7.255], [-6.133, -5.318, 7.872], [-6.136, 0.007, 7.85], [-1.55, 2.659, 7.848], [-4.593, -2.656, 7.859], [-7.666, -2.654, 7.881], [-0.011, -0.012, 7.864], [-4.586, 2.682, 7.871], [-3.052, 0.01, 7.874], [-9.224, -5.326, 9.735], [-6.106, -5.314, 9.77], [-6.132, 0.004, 9.747], [-7.628, -2.627, 9.789], [-4.587, -2.654, 9.762], [-3.068, 5.326, 9.767], [-4.586, 2.684, 9.787], [-3.053, 0.015, 9.782], [-9.259, -1.801, 10.33], [-7.726, -4.461, 10.331], [-4.585, 0.923, 10.306], [-3.02, -1.758, 10.362], [-4.557, -4.415, 10.42], [-6.076, -1.737, 10.436], [-1.496, 0.919, 10.495], [-3.032, 3.565, 10.546], [-8.846, -3.412, 12.051], [-7.352, -5.951, 12.066], [-5.083, 0.659, 12.3], [-3.692, -1.949, 12.366], [-2.659, 1.983, 12.304], [-1.328, -0.695, 12.387], [-4.961, -4.624, 12.53], [-6.788, -3.945, 12.572], [-3.239, 0.011, 12.594], [-6.578, -1.977, 12.659], [-8.456, -1.258, 12.63], [-8.899, -5.143, 13.387], [-6.501, 1.638, 13.467], [-7.314, -4.136, 14.502], [-4.948, 2.555, 14.472], [-8.706, -1.491, 14.538], [-3.269, -0.094, 14.539], [-1.306, -0.754, 14.554], [-6.702, -2.087, 14.693], [-2.451, 3.899, 14.742], [-8.515, -6.688, 14.714], [-6.182, -0.005, 14.818], [-4.721, -2.719, 14.896], [-6.999, -5.792, 15.767], [-4.656, 0.896, 15.798], [-1.448, -0.809, 16.664], [-6.851, -2.147, 16.731], [-3.109, 1.783, 16.764], [-5.442, -4.88, 16.75], [-2.581, 3.833, 16.857], [-4.89, -2.813, 16.924], [-9.75, -2.106, 17.035], [-4.357, -0.748, 17.074], [-8.324, -4.829, 17.094], [-6.011, 1.836, 17.11], [-8.229, -1.196, 18.04], [-2.8, 0.133, 18.031], [-2.709, 3.754, 18.943], [-5.027, -2.921, 18.957], [-1.263, 1.02, 19.017], [-6.694, -0.305, 19.024], [-8.45, -4.91, 19.173], [-6.136, 1.748, 19.161], [-7.919, -2.852, 19.306], [-2.499, -1.523, 19.3], [-6.493, -5.584, 19.417], [-4.175, 1.099, 19.36], [-6.389, -1.978, 20.286], [-0.968, -0.617, 20.294]]}}], "notes_on_the_results": {"notes": ["the search could add or remove atoms at the chemical potentials given, as if from a reservoir, and the interface energy includes what that gained; had the two crystals been their only source, with pure elements left over, the same cells would give 2.29 J/m², or less if those elements reacted in turn"]}, "run_times": ["structure search with the learned potential PET-MAD, 2 runs (216 to 218 atoms): 1,309 to 1,311 s each on 16 vCPUs (AMD EPYC).", "r²SCAN relaxation in our DFT code, 2 runs (216 to 218 atoms): 243 to 545 s each on 16 vCPUs (AMD EPYC).", "r²SCAN single point in our DFT code (216 atoms): 1,193 s on 16 vCPUs (AMD EPYC).", "r²SCAN single point in our DFT code (218 atoms): 219 s on 16 vCPUs (AMD EPYC)."]}